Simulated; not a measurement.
{"formula": "Ti4NiAg", "space_group": "P4/mmm", "property": "plasma frequency and Fermi velocity", "method": {"name": "r²SCAN", "program": "The DFT code and BoltzTraP2 26.3.1", "known_error": "In our tests on 28 metals, its plasma frequencies missed the measured ones by 13% in the median and were mostly too high, most of all in the magnets Fe and FeSn, at 1.7 and 2.6 times the measured."}, "notes": ["BoltzTraP2 interpolated the bands from 276 irreducible k-points. The sums over the Fermi surface are at 300 K, without spin–orbit coupling. The plasma frequency is Drude's, unscreened. All electrons are taken to have one mean free path λ, which isn't calculated. Correlations that make electrons heavier are left out.", "These are the figures of the magnetic order that is given, and can change much with that order."], "caution": "The crystal's structure or ground state is in some doubt; see the notes after the results.", "values": {"plasma_frequency_eV": 3.07, "rms_fermi_velocity_1e5_m_per_s": 2.85, "resistivity_times_mean_free_path_1e-16_ohm_m2": 16.3, "lowest_plasma_frequency_eV": 3.06, "highest_plasma_frequency_eV": 3.1, "resistivity_times_mean_free_path_along_best_axis_1e-16_ohm_m2": 15.8, "resistivity_times_mean_free_path_along_worst_axis_1e-16_ohm_m2": 16.5}, "structure": {"cell": {"a": 2.965, "c": 10.784}, "sites": [["Ti", "2g", 0, 0, 0.3137], ["Ti", "2h", 0.5, 0.5, 0.143], ["Ni", "1a", 0, 0, 0], ["Ag", "1d", 0.5, 0.5, 0.5]], "relaxed_in": "r²SCAN", "starting_structure": "a calculated one, made by putting other elements into a structure from the Materials Project or the Crystallography Open Database and relaxing it with the learned potential PET-OMat"}, "ground_state": {"method": "r²SCAN", "program": "dft", "energy_above_hull_meV_per_atom": 0, "magnetic_order": "antiferromagnetic", "kind_of_order_is_decided_in_this_method": false}, "notes_on_the_results": {"notes": ["The plasma frequency is 3.06 eV in the ab plane and 3.10 along c, with a root mean square of 3.07. On their own k-mesh, these sums have 0.70 states per eV and atom at the Fermi level.", "The resistivity times λ is 16.5 × 10⁻¹⁶ Ω m² in the ab plane and 15.8 along c, with a harmonic mean of 16.3.", "The remaining notes are on the crystal's structure and ground state.", "The magnetic order is undecided, since the lowest states are too close to rank with confidence. Only some starts reach its moments, and DFT often gives such a metal moments that the real one lacks, so this one's may not be real."]}, "run_times": {"this_property": ["r²SCAN single point with band energies, 5 runs (12 atoms, 432 k-points, spin-polarised): from 20 s (bands at 50 k-points) to 52 s (bands at 320 k-points) on 16 vCPUs (AMD EPYC), summing to 3.0 min.", "BoltzTraP2, band interpolation and Boltzmann transport, 3 runs (12 atoms, 20 bands): from 4 s (50 irreducible k-points) to 8 s (276 irreducible k-points) on 4 vCPUs (AMD EPYC), summing to 16 s.", "Together these used 50 vCPU-minutes."]}}